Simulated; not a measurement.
{"formula": "C7H4NO4Rh", "space_group": "P2_1/c", "property": "electric field gradients and quadrupole couplings", "method": {"name": "r²SCAN+rVV10", "program": "dft", "known_error": "In our tests on 74 crystals, 83 quadrupole couplings of various elements lay typically 10% from the measured ones, and within 25% four times in five, though small ones can be far off."}, "notes": ["The gradients are for atoms at rest. Vzz is the tensor's principal value of largest size. A coupling is the size of eQVzz/h, for the isotope's tabulated quadrupole moment Q (Stone, IAEA, INDC(NDS)-0833, 2021). A site's number counts its element's sites in the structure's order.", "Our tests had no ²H, and no ¹⁴N in a molecule. Where water or a CH₃, NH₃ or NH₄ group turns, a measured coupling is an average, and can be far smaller."], "caution": "Some of these results are doubtful; see the notes after them.", "values": {"sites": {"N": {"Vzz_1e21_V_per_m2": 6.7, "asymmetry": 0.74, "Vzz_axis": "towards a neighbouring O", "isotope": "14N", "quadrupole_coupling_size_MHz": 3.31, "highest_NQR_line_MHz": 3.1}, "H1": {"Vzz_1e21_V_per_m2": 2.88, "asymmetry": 0.05, "isotope": "2H", "quadrupole_coupling_size_MHz": 0.199, "highest_NQR_line_MHz": 0.152}, "H2": {"Vzz_1e21_V_per_m2": 2.76, "asymmetry": 0.1, "isotope": "2H", "quadrupole_coupling_size_MHz": 0.191, "highest_NQR_line_MHz": 0.148}, "H3": {"Vzz_1e21_V_per_m2": 2.93, "asymmetry": 0.08, "isotope": "2H", "quadrupole_coupling_size_MHz": 0.202, "highest_NQR_line_MHz": 0.156}, "H4": {"Vzz_1e21_V_per_m2": 2.8, "asymmetry": 0.09, "isotope": "2H", "quadrupole_coupling_size_MHz": 0.193, "highest_NQR_line_MHz": 0.149}, "Rh": {"Vzz_1e21_V_per_m2": -4.56, "asymmetry": 0.88}, "C1": {"Vzz_1e21_V_per_m2": -6.4, "asymmetry": 0.19}, "C2": {"Vzz_1e21_V_per_m2": -6.39, "asymmetry": 0.17}, "C3": {"Vzz_1e21_V_per_m2": -2.44, "asymmetry": 0.07}, "C4": {"Vzz_1e21_V_per_m2": -3.28, "asymmetry": 0.16}, "C5": {"Vzz_1e21_V_per_m2": 2.13, "asymmetry": 0.65}, "C6": {"Vzz_1e21_V_per_m2": 3.47, "asymmetry": 0.06}, "C7": {"Vzz_1e21_V_per_m2": 2.06, "asymmetry": 0.15}, "O1": {"Vzz_1e21_V_per_m2": 25.3, "asymmetry": 0.14, "isotope": "17O", "quadrupole_coupling_size_MHz": 15.7, "highest_NQR_line_MHz": 4.69}, "O2": {"Vzz_1e21_V_per_m2": 12.7, "asymmetry": 0.3, "isotope": "17O", "quadrupole_coupling_size_MHz": 7.88, "highest_NQR_line_MHz": 2.32}, "O3": {"Vzz_1e21_V_per_m2": 1.86, "asymmetry": 0.02, "isotope": "17O", "quadrupole_coupling_size_MHz": 1.15, "highest_NQR_line_MHz": 0.346}, "O4": {"Vzz_1e21_V_per_m2": 1.59, "asymmetry": 0.12, "isotope": "17O", "quadrupole_coupling_size_MHz": 0.987, "highest_NQR_line_MHz": 0.295}}}, "structure": {"cell": {"a": 3.489, "b": 10.756, "c": 20.53, "beta": 94.38}, "sites": [["N", "4e", 0.2391, 0.0544, 0.266], ["H", "4e", 0.2906, 0.7226, 0.086], ["H", "4e", 0.2985, 0.6115, 0.8148], ["H", "4e", 0.3866, 0.4921, 0.0836], ["H", "4e", 0.4948, 0.1587, 0.8129], ["Rh", "4e", 0.0223, 0.6106, 0.3632], ["C", "4e", 0.1052, 0.7279, 0.4275], ["C", "4e", 0.178, 0.0116, 0.9213], ["C", "4e", 0.2827, 0.1805, 0.2618], ["C", "4e", 0.3522, 0.5128, 0.8197], ["C", "4e", 0.4543, 0.2418, 0.3168], ["C", "4e", 0.4268, 0.6751, 0.1281], ["C", "4e", 0.4787, 0.5462, 0.1263], ["O", "4e", 0.0713, 0.5062, 0.7137], ["O", "4e", 0.1646, 0.2337, 0.2076], ["O", "4e", 0.1548, 0.6946, 0.9657], ["O", "4e", 0.2678, 0.0908, 0.9568]], "relaxed_in": "r²SCAN+rVV10", "starting_structure": "a measured one from the Crystallography Open Database"}, "ground_state": {"method": "r²SCAN+rVV10", "program": "dft", "energy_above_hull_meV_per_atom": 318, "magnetic_order": "none"}, "notes_on_the_results": {"notes": ["By Löwdin's projections, N's p orbital along the axis of Vzz holds 1.00 electrons, and the two across it 1.31 each on average. These counts move charge from anions to cations, so they compare only between sites with like neighbours, and to about 0.03 electron. In our tests such counts followed large changes of a gradient, but not always those of about 10%.", "Where the asymmetry is near 1, Vzz's sign and axis say little.", "The remaining notes are on the crystal's structure and ground state.", "Its volume ends 6% smaller than in the measured structure from which it began. The calculation leaves out thermal and zero-point expansion.", "In our tests on crystals of molecules, so narrow a gap in r²SCAN+rVV10 was typically 25 to 40% narrower than HSE06's."]}, "run_times": {"this_property": ["r²SCAN+rVV10 single point with electric field gradients (68 atoms, 54 k-points): 25 s on 16 vCPUs (AMD EPYC).", "r²SCAN+rVV10 single point (68 atoms, 54 k-points): 85 s on 16 vCPUs (Intel Xeon).", "Together these used 29 vCPU-minutes."]}}